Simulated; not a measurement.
{"what": "Modifying a surface, as before an etch: N replaced by 3 F, on β-Si₃N₄(0001) with 6.0 F and 6.0 NH per nm²", "coverage": "4 exchanges in the cell, which is 2.7 per nm², or 4/3 for each (1×1) cell of the unreconstructed face", "series": "The coverage changes, through 1, 2, 3, 4 and 6 in the cell.", "method": "Plane-wave PAW DFT in our DFT code, with a smooth cutoff centred on 570 eV, a Γ-centred 2×2 mesh, a dipole correction, and Gaussian smearing of 0.02 eV, extrapolated to zero. Slabs and gases were relaxed in r²SCAN+rVV10. RPBE, rev-vdW-DF2 and HSE06 are single points on the r²SCAN+rVV10 structures and lattice, and of those only rev-vdW-DF2 has dispersion. The cell keeps the untreated lattice, so a modified layer can be strained. Energies have no zero-point, thermal or spin–orbit terms, and none is a barrier. Each slab's energy had a search for lower electronic states, spin-polarised ones included (a lighter one in HSE06). Each gas is the lowest of a few shapes, in each functional's own lowest spin, which needn't be the measured ground state.", "starting_surface": "F₉H₂₇N₆₀Si₄₅, over 149.9 Å². The slab was cut from the bulk crystal, with five atomic planes. Its lowest layers are held at the bulk's places, and their cut bonds are capped with H. Its top was annealed with the learned potential PET-MAD-S 1.6, and r²SCAN+rVV10 then chose among several forms. The crystal's own narrow channels run straight through the slab, to its held back. Its lowest empty level lies at its back.", "search": "Basin hopping with short anneals, on the learned potentials PET-MAD-XS and PET-MAD-S (1.6), which have no spin, tried 9,681 structures, with the added atoms on the surface, in its bonds and beneath it. From the lowest, 200 more were tried on another learned potential. The surface's own atoms could move, but none was added or lost beyond the exchange, which fixes only the net composition. A structure didn't count if a molecule had come off, if two like added atoms had bonded, if one lay among the held atoms, or if it stood over 6 Å above the starting top. DFT calculated 20 of them and relaxed 15, with PET-MAD-S choosing the optimiser's steps. The lowest in this cell needn't be the real surface's form, nor one that it can reach.", "known_errors": "This surface's values haven't been checked against measurements. On elemental metals, r²SCAN+rVV10 overbound 14 measured adatoms by a mean 12% of their bonds (0.41 eV), and RPBE erred by 5%. Against nine measured enthalpies of reactions among main-group gases, the bare electronic energies were off by a mean 2% (0.16 eV) in r²SCAN+rVV10, 8% in RPBE, 5% in rev-vdW-DF2 and 2% in HSE06. Against four of tungsten's fluorides, which also lack spin–orbit coupling, r²SCAN+rVV10 overbound by a mean 7% (0.9 eV). Removal energies haven't been checked against measurements, and aren't etch rates. They can jump by several eV between coverages, with how well the hole heals. Of about 1,600 whose remaining atoms another calculation also reached, a fifth were over 10% lower with the rest in its lowest known form. RPBE's removal energies can be far below the others'. In one test each on Si, TiN and HfO₂, relaxing the slabs in RPBE at its own volume raised them by 1, 5 and 19% (up to 0.65 eV), which closed under a fifth of that difference. A second search, twice as hard and from another seed, ended over 0.05 eV a cell above or below the first in 3 of 78 plain overlayers, and in 33 of 76 rebuilt layers. Those 33 differed by a median 3% of the mean reaction energy (0.04 eV), and four by over 10%. On the same structures and one k-point, VASP differed from our DFT code by a mean 0.7% in both 173 reaction energies (0.01 eV) and 100 removal energies (0.03 eV). Lower structures can still have been missed. A rebuilt layer's shift of levels depends on the structure that its search ended in, which all the methods share. In 76 such layers a second search moved it by a mean 22% (0.24 eV) in r²SCAN+rVV10, and by up to 2 eV, with a change of sign. It moved 78 plain overlayers' shifts by a mean 4%, and seven of those by 0.05 to 0.5 eV.", "lowest_structure_in_r²SCAN+rVV10": "Back bonds broken in the cell, besides those of the atoms that were exchanged: 3. Added atoms that lie beneath a neighbour: 0. Atoms other than H, N, O, S and halogens that lie over 1.2 Å from the starting places that they best match: 4 Si (up to 4.9 Å; 3 lifted by over 1.5 Å, and at most 2.7). New bonds among the surface's own atoms: 1 Si–N.", "reaction_energies_eV (negative is downhill)": [{"reaction": "N(surface) + 3 HF(g) → 3 F(surface) + NH₃(g)", "mean_from_the_starting_surface": {"r²SCAN+rVV10": -2.39, "RPBE": -1.77, "rev-vdW-DF2": -2.04, "HSE06": -1.95}, "methods_on_its_sign": "they agree", "mean_from_3_to_4_in_the_cell": {"r²SCAN+rVV10": -1.55, "RPBE": -0.78, "rev-vdW-DF2": -1.26, "HSE06": -1.01}}, {"reaction": "N(surface) + 3/2 F₂(g) → 3 F(surface) + 1/2 N₂(g)", "mean_from_the_starting_surface": {"r²SCAN+rVV10": -9.83, "RPBE": -9.06, "rev-vdW-DF2": -9.33, "HSE06": -9.56}, "methods_on_its_sign": "they agree"}], "taking_off_an_atom": {"about": "The energy to take one atom of the surface into the gas, alone or with ligands from within 5 Å. PET-MAD-S ranked up to 12 unlike atoms that have enough within that reach, mostly with only their own and the nearest others, and DFT relaxed what the easiest of those left behind. That had no further search, so each value is an upper bound on its reaction's energy in this cell. A lone atom was taken from a modified site. Bonds and moves are net changes, since a like atom can drop into the hole. Only these products were tried.", "from_this_surface": [{"leaves_as": "SiF₄(g)", "its_unpaired_electrons_in_r²SCAN+rVV10": 0, "energy_eV": {"r²SCAN+rVV10": 2.65, "RPBE": 1.78, "rev-vdW-DF2": 2.4, "HSE06": 2.2}, "methods_on_the_sign": "they agree", "bonds_cut": {"Si–N": 1, "Si–F": 1}, "net_bonds_gained_by_the_rest": {"Si–F": 1}, "its_ligands": "It had 3 of its 4 ligands, and took 1 from other atoms.", "atoms_tried": 8, "largest_move_of_the_rest_Å": 2.29}]}, "the_modified_layer": {"about": "All in r²SCAN+rVV10, as means over each group. For the surface's own atoms, two numbers are the values before and after the modification. Bonds are judged by distance. A back bond joins two of the starting surface's atoms, other than H and terminal groups, and counts as broken once it's 25% longer or another atom has gone into it. ICOHP (more negative for a stronger covalent bond, and not a bond energy) and the bond order ICOBI come from our DFT code's own, still provisional projection, and compare only between bonds of the same elements. Bader's charges are left out where their basins are in doubt. Löwdin's depend on the projection, and show only trends.", "added_atoms": [{"atoms": "12 F, bonded to 1 Si", "height_over_those_Å": 0.81, "Bader_charge_e": -0.87, "Löwdin_charge_e": -0.47, "F–Si": {"length_Å": 1.59, "range_Å": [1.56, 1.72], "ICOHP_eV": -8.83, "ICOBI": 0.65}}], "lowest_and_highest_added_atom_over_the_starting_top_Å": [-2.9, 2.62], "mean_distance_to_the_nearest_like_added_atom_Å": {"F": 2.76}, "the_surface's_atoms": [{"atoms": "6 Si, bonded to 1 F of the added atoms", "rise_Å": 0.23, "Bader_charge_e": [3.23, 3.27], "change_of_Löwdin_charge_e": 0.12, "back_bonds_an_atom": {"before": 3.8, "kept": 3.0, "lost_in_the_exchange": 0.8}, "kept_back_bonds": {"to": "N", "length_Å": [1.731, 1.739], "ICOHP_eV": [-8.15, -8.07], "ICOBI": [0.785, 0.771]}}, {"atoms": "3 lifted Si, bonded to 2 F of the added atoms", "rise_Å": 2.16, "Bader_charge_e": [3.27, 3.35], "change_of_Löwdin_charge_e": 0.28, "back_bonds_an_atom": {"before": 3.0, "kept": 1.0, "broken": 1.0, "lost_in_the_exchange": 1.0}, "kept_back_bonds": {"to": "N", "length_Å": [1.715, 1.703], "ICOHP_eV": [-8.2, -8.55], "ICOBI": [0.783, 0.824]}}], "broken_back_bonds_in_the_cell": 3}, "levels_eV": {"about": "The edges are the highest filled and lowest empty levels on the mesh, from the vacuum over the top face. The whole slab's are often states of its untreated back, so the upper half's take only levels with a third or more of their weight above about the starting slab's middle, and can jump by 1 eV or more as a level crosses that share. They are a thin slab's, which may be surface states, and aren't the bulk's ionisation energy or electron affinity.", "edges": {"r²SCAN+rVV10": {"before": {"whole_slab": [-6.26, -1.6], "upper_half": [-6.26, -0.93]}, "after": {"whole_slab": [-7.0, -2.34], "upper_half": [-7.13, -1.6]}}, "HSE06": {"before": {"whole_slab": [-6.92, -1.87], "upper_half": [-6.92, -0.9]}, "after": {"whole_slab": [-7.7, -2.64], "upper_half": [-7.84, -1.51]}}}, "rise_of_the_vacuum_level_over_the_held_atoms'_potential": {"r²SCAN+rVV10": 0.74, "RPBE": 0.73, "rev-vdW-DF2": 0.72, "HSE06": 0.77}}, "other_structures": {"others_that_r²SCAN+rVV10_relaxed_to_within_0.01_to_0.2_eV_a_cell": 3, "some_with_other_sites_or_bonds (which needn't be the next lowest)": [{"r²SCAN+rVV10_energy_above_this_one_eV_a_cell": 3.18, "added_atoms": "9 F bonded to 1 Si; 2 F bonded to 1 H; 1 F bonded to 2 Si. Broken bonds of the surface's own: 0."}]}, "structure": {"about": "Relaxed in r²SCAN+rVV10, in Cartesian Å, and without its 39 deepest atoms.", "cell": [[13.158, 0.0, 0.0], [-6.579, 11.395, 0.0], [0.0, 0.0, 28.0]], "added": ["F 6.07 9.27 12.88", "F 3.03 2.99 12.01", "F 8.85 0.94 12.00", "F 2.53 5.44 11.62", "F 3.73 10.35 11.39", "F 6.36 11.24 11.27", "F 4.52 7.32 10.80", "F 4.61 2.42 8.78", "F 4.60 10.09 8.77", "F -2.06 6.09 8.76", "F 12.84 0.44 7.60", "F 8.54 5.24 7.35"], "others": ["F -4.78 9.98 12.06", "F 6.71 6.35 11.68", "Si 6.87 9.81 11.65", "Si 3.06 4.12 10.93", "Si 9.63 0.24 10.83", "F 4.58 4.40 10.60", "Si 6.06 7.13 10.48", "F 10.76 1.27 10.43", "N 6.76 8.70 10.36", "F 1.89 8.89 10.28", "F 6.60 1.58 10.24", "F 0.05 5.34 10.21", "F 2.24 1.31 10.20", "H 2.64 6.83 9.80", "H -3.95 10.54 9.79", "H -0.67 10.42 9.77", "H 9.10 3.12 9.76", "H -0.49 3.07 9.68", "N 2.12 3.84 9.54", "N 2.02 11.39 9.49", "H 7.01 5.53 9.13", "Si 1.62 2.24 9.08", "Si 1.44 9.79 9.06", "Si 7.63 1.40 9.05", "Si 1.13 5.22 9.05", "N -0.07 2.40 9.05", "N 6.32 6.26 9.04", "F -4.42 7.67 9.01", "N -0.24 9.96 8.98", "Si 7.74 8.92 8.96", "N 2.17 6.54 8.95", "N -4.47 10.32 8.95", "N 8.67 2.75 8.92", "H -2.48 8.22 8.34", "H 4.04 4.56 8.33", "H 10.50 0.65 8.27", "N -2.22 11.39 7.67", "N -2.02 3.65 7.66", "N 4.38 7.66 7.66", "Si -0.90 2.05 7.60", "N 1.96 9.03 7.60", "Si -3.95 11.23 7.59", "Si 2.66 7.43 7.59", "Si 5.42 6.27 7.59", "N 2.09 1.50 7.58", "N 0.24 5.20 7.57", "Si -1.19 10.00 7.56", "N 6.77 1.36 7.56", "Si 9.69 2.83 7.54", "Si -1.50 5.25 7.54", "N 6.79 8.97 7.53", "Si 5.09 9.21 7.52", "Si 5.05 1.55 7.52", "N -2.14 8.61 7.47", "N 4.47 4.87 7.46", "N 10.63 1.25 7.46", "N 2.22 3.83 6.15", "N -4.38 7.61 6.12", "N 2.14 11.37 6.12", "N 2.16 6.63 6.12", "N -4.42 10.42 6.11", "N -1.99 6.15 6.11", "Si 1.17 5.21 6.11", "Si 1.48 9.79 6.11", "Si 3.93 4.01 6.11", "N 6.37 6.22 6.11", "N -0.23 10.00 6.10", "Si -2.65 7.76 6.10", "Si 1.55 2.24 6.10", "N 4.60 10.04 6.09", "N 4.62 2.41 6.09", "Si 7.75 9.00 6.09", "Si 7.70 1.37 6.09", "N 8.77 2.73 6.08", "Si 8.08 6.06 6.06", "N -0.17 2.40 6.06", "Si 10.42 0.19 6.05", "Si 5.06 1.59 4.65", "Si 5.06 9.19 4.65", "Si -1.52 5.39 4.65", "Si -3.91 11.18 4.65", "Si 2.67 7.38 4.65", "Si 9.25 3.59 4.65", "Si -1.15 10.02 4.65", "Si 5.43 6.22 4.65", "Si -1.15 2.42 4.65", "N 4.39 0.00 4.65", "N 4.39 7.60 4.65", "N -2.19 3.80 4.65", "N 0.20 5.20 4.65", "N 6.78 1.41 4.65", "N 6.78 9.00 4.65", "N 1.97 1.37 4.65", "N 1.97 8.97 4.65", "N 8.55 5.17 4.65", "N 4.41 4.82 4.65", "N 10.98 1.02 4.65", "N -2.17 8.62 4.65"]}, "run_times": ["r²SCAN+rVV10 relaxation of the starting surface in our DFT code, with other functionals' single points (141 atoms): 465 s on 16 vCPUs (AMD EPYC).", "r²SCAN+rVV10 relaxations of a gas in our DFT code, with other functionals' single points, 5 runs (2 to 5 atoms): 56 to 1,851 s each on 8 vCPUs (AMD EPYC).", "relaxations with the treatment undone, on the learned potential PET-MAD-S (1.6): 163 s on 16 vCPUs (AMD EPYC 9755).", "HSE06 single points in our DFT code, from r²SCAN+rVV10's states, 2 runs (141 to 149 atoms): 1,055 to 1,092 s each on 32 vCPUs (AMD EPYC, AMD EPYC 9755).", "basin hopping on the learned potentials PET-MAD-XS and PET-MAD-S (1.6), 2 runs (149 atoms): 5,762 to 7,055 s each on 16 vCPUs (AMD EPYC).", "random changes to structures, with no calculation: 14 s on 4 vCPUs (AMD EPYC).", "relaxations with a learned potential, and not DFT (149 atoms): 41 s on one shared H100.", "r²SCAN+rVV10 relaxations of a coverage's candidates in our DFT code, with other functionals' single points (149 atoms): 3,407 s on 16 vCPUs (Intel Xeon 6975P-C).", "r²SCAN+rVV10 relaxations of the surfaces that products leave behind, in our DFT code, with other functionals' single points (144 atoms): 1,294 s on 16 vCPUs (Intel Xeon)."]}